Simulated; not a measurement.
{"formula": "C6H4BCl3N2Se", "space_group": "C2/m", "property": "orbital make-up of the electronic states", "method": {"name": "r²SCAN+rVV10, with Löwdin's projections of the states", "program": "our DFT code", "known_error": "In our tests on 61 crystals, our DFT code and VASP agreed within 0.05 eV on a centre and 1 point on a share nine times in ten, but another choice of orbitals often changes a share by 10 to 60% of itself, and typically moves a centre by 0.1 eV, or by 0.3 for an early metal's d and 0.7 for a metal's p."}, "notes": ["Our DFT code projects the states on free atoms' orbitals, made orthogonal by Löwdin's method, and our own script averages over energy, so counts and shares are approximate.", "A shell's centre is the mean energy of the middle 80% of its filled states, over all its element's atoms, and its marks are the means around their 10% and 90% points. Its count includes its share of the bonds, so a formally empty shell has one too.", "What a shell has below the lowest energy that is counted, as in the 2s bands of N, O and F, is left out, so its count can be short.", "Energies are from the valence-band top, and states are counted down to −12 eV. A shell may have gaps between its marks, so its centre is a mean and needn't be a level. Weight in a distant band can pull a mark far out, and the centre too.", "The shares of the highest filled and the lowest empty state are means over any states that are degenerate with them. Those within 0.3 eV can differ, since a flatter band nearby can outweigh that state.", "The rest of the states lies in shells that aren't named, such as most elements' outer s, or in no orbital, as between the atoms.", "These states are calculated without spin–orbit coupling, which would split Se 4p."], "caution": "The crystal's structure or ground state is in some doubt; see the notes after the results.", "values": {"filled_shells": {"C 2p": {"electrons_per_atom": 2.8, "centre_eV": -4.94, "lower_mark_eV": -9.9, "upper_mark_eV": -0.9}, "H 1s": {"electrons_per_atom": 0.7, "centre_eV": -5.69, "lower_mark_eV": -9.8, "upper_mark_eV": -3.3}, "B 2p": {"electrons_per_atom": 1.3, "centre_eV": -5.08, "lower_mark_eV": -8.6, "upper_mark_eV": -3.8}, "N 2p": {"electrons_per_atom": 3.6, "centre_eV": -4.85, "lower_mark_eV": -9.7, "upper_mark_eV": -1.6}, "Se 4p": {"electrons_per_atom": 3.0, "centre_eV": -3.9, "lower_mark_eV": -7.8, "upper_mark_eV": -0.9}, "Cl 3p": {"electrons_per_atom": 5.3, "centre_eV": -2.45, "lower_mark_eV": -5.3, "upper_mark_eV": -1.2}}, "shares_within_0.3_eV_of_the_valence_band_top_percent": {"C 2p": 79, "N 2p": 17, "Cl 3p": 4, "the rest": 1}, "shares_within_0.3_eV_of_the_conduction_band_bottom_percent": {"N 2p": 38, "C 2p": 29, "Se 4p": 26, "Cl 3p": 3, "the rest": 2}, "shares_of_the_highest_filled_state_percent": {"C 2p": 81, "N 2p": 16, "Cl 3p": 2, "the rest": 1}, "shares_of_the_lowest_empty_state_percent": {"N 2p": 38, "Se 4p": 30, "C 2p": 25, "Cl 3p": 4, "B 2p": 1, "the rest": 2}}, "structure": {"cell": {"a": 15.213, "b": 7.127, "c": 9.992, "beta": 118.51}, "sites": [["C", "4i", 0.129, 0, 0.4302], ["C", "4i", 0.1479, 0, 0.3044], ["C", "4i", 0.2087, 0, 0.5738], ["C", "4i", 0.2498, 0, 0.3311], ["C", "4i", 0.3086, 0, 0.5985], ["C", "4i", 0.3304, 0, 0.4803], ["H", "4i", 0.0529, 0, 0.411], ["H", "4i", 0.1951, 0, 0.6707], ["H", "4i", 0.3698, 0, 0.7143], ["H", "4i", 0.4068, 0, 0.5007], ["B", "4i", 0.351, 0, 0.1831], ["N", "4i", 0.0769, 0, 0.1585], ["N", "4i", 0.2556, 0, 0.201], ["Se", "4i", 0.1306, 0, 0.0366], ["Cl", "4i", 0.3098, 0, 0.9751], ["Cl", "8j", 0.0741, 0.2878, 0.7262]], "relaxed_in": "r²SCAN+rVV10", "starting_structure": "a measured one from the Crystallography Open Database"}, "ground_state": {"method": "r²SCAN+rVV10", "program": "our DFT code", "energy_above_hull_meV_per_atom": 269, "magnetic_order": "none"}, "notes_on_the_results": {"notes": ["The remaining notes are on the crystal's structure and ground state.", "In our tests on crystals of molecules, so narrow a gap in r²SCAN+rVV10 was typically 25 to 40% narrower than HSE06's, which may itself be too narrow."]}, "run_times": {"this_property": ["Our DFT code, r²SCAN+rVV10 single point with density of states (34 atoms, 5×5×5 k-mesh, 10×10×10 k-mesh for the density of states): 89 s on 16 vCPUs (AMD EPYC)."]}}